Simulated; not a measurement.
{"subject": "Diffusion of one Ni adatom on Pd(111)", "series": ["Adatoms on Pd(111), in which the adatom changes", "Ni adatoms on metals' close-packed faces, in which the substrate's metal changes"], "substrate": "The cell has Pd₆₄ and one adatom, in 10.96 × 10.96 Å at 60°, and is 22.1 Å high. It was cut from the fcc crystal (a = 3.875 Å in PBEsol), with close-packed rows along x, and its lowest 32 atoms are held. The clean slab was relaxed in each semilocal method, also from one random shake, which found nothing lower by over 0.02 eV. No other reconstruction was tried, whatever the real face does.", "method": {"PBEsol": "Plane-wave PAW in the DFT code, with a cutoff of 420 eV (the middle of a smooth one), 3 × 3 k-points centred on Γ, Gaussian smearing of 0.15 eV extrapolated to zero, and a dipole correction. Spin is collinear, with a free moment. Each site and saddle is converged to 0.03 eV/Å on DFT's own forces, and each saddle's DFT curvature along its path is negative or nearly zero, unless a doubt says otherwise. Forces had an SCF tolerance of 1e-6 eV an atom, which is looser than the default. Each energy had the default, and the program's search for lower electronic states. In a magnetic slab that search keeps the order of the slab's moments.", "r²SCAN+rVV10": "Converged in the same way at its own lattice constant (+0.4%), with a cutoff of 510 eV. PBEsol's points didn't give its barriers, so it had a search of its own, from those paths.", "RPBE": "Converged in the same way at its own lattice constant (+2.7%), with a cutoff of 420 eV. Its points began at PBEsol's, and it had no search of its own for other sites or paths.", "search": "The learned potential PET-OMat-S v1.0.0, corrected to this case's 9 PBEsol points, proposed the structures. From 6 unlike places it found 2 sites and traced 1 path between sites, and 4 exchanges with one surface atom, of which DFT followed the lowest if it came within about 0.6 eV of the hops. Every energy here is DFT's, but which sites a saddle joins, and the stability of each point in other directions, rest on that corrected potential. An exchange that DFT didn't follow can still end far below the adatom's lowest site.", "left_out": "The energies have no zero-point or thermal part, and no spin–orbit coupling. The cell is neutral, and the surface has no defects but those named."}, "known_errors": ["Against 87 measured barriers on flat faces, mostly of metals, r²SCAN+rVV10's median error is 26% (0.08 eV), more often too high than too low, which misses our mark of 20%. Between cases that share an adatom or a substrate and differ by over 0.1 eV, it has the right order in 169 of 186 pairs, with a mean error of 47% of the mean difference. The measurements have errors too, and those of different laboratories sometimes differ severalfold. On the 67 that all three have, the median errors are 25% in r²SCAN+rVV10, 26% in PBEsol and 19% in RPBE.", "Against 26 measured adsorption energies of metal atoms, nearly all on metals, r²SCAN+rVV10's median error is 26% (0.53 eV; always guessing the measured median gives 15%), and it binds too strongly in 21. That misses our mark of 10%.", "A harder search from other starts, begun on another potential, was made for 24 random cases of this sort. It changed none of 31 barriers by over 0.03 eV, and 2 more had a value in only one of the searches. Rearranged structures are only met by chance, and it met one over 0.1 eV below the usual search's lowest in 1 of those cases. In one its lowest site was 1.6 eV (20%) higher.", "In 15 random cases on flat metals, two more layers with a finer k-mesh and more vacuum changed barriers by a mean of 0.01 eV (2% of their mean size) and at most 0.03 eV, and adsorption energies by a mean of 0.04 eV (1% or less of their mean size) and at most 0.14 eV. In 1 case the larger cell gave no barrier. In one more the two cells' lowest sites were unlike structures, 2.8 eV apart.", "In 11 random cases on flat metals, a wider cell changed barriers by a mean of 0.01 eV (3% of their mean size) and at most 0.07 eV, and adsorption energies by a mean of 0.04 eV (1% of their mean size) and at most 0.11 eV. In one more the two cells' lowest sites were unlike structures, 1.1 eV apart."], "meanings": "An adsorption energy is from the clean slab and the free atom, and is negative where the atom binds. A barrier for hopping is the highest saddle on the lowest route that was found from the adatom's lowest site to a copy of it, less that site's energy. A structure counts as rearranged, and not as a site, if an atom of the slab has left its place, or if the adatom lies over 2 Å below where it would touch the slab from above (by covalent radii).", "doubts": ["Some of these results are doubtful; see the notes after them."], "energies_eV": {"barrier for hopping, in the easiest direction": {"PBEsol": 0.147, "r²SCAN+rVV10": 0.173, "RPBE": 0.134}, "adsorption energy": {"PBEsol": -4.039, "r²SCAN+rVV10": -3.79, "RPBE": -3.016}}, "agreement_between_methods": ["The barrier for hopping spans 0.039 eV among these 3 methods, or 26% of their mean size.", "The adsorption energy spans 1.023 eV among these 3 methods, or 28% of their mean size.", "They agree on the sign of each energy that more than one of them gives."], "rates_per_second": {"about": "At 25, 100, 250 and 400 °C, for crossing one copy of that saddle from the site that its barrier counts from, by transition-state theory with no tunnelling or recrossing. Every method takes PBEsol's prefactors, which treat the adatom alone, on a held slab, as a quantum harmonic oscillator. The prefactors haven't been checked against measurements, and an error of 0.1 eV in a barrier changes a rate 49-fold at 25 °C and 5.6-fold at 400 °C.", "hopping, in the easiest direction": {"prefactor": "2.9e12, 2.9e12, 2.8e12, 2.8e12 (from vibrations of 3.8, 3.8 and 6.5 THz at the site, and 5.0 and 6.5 THz across the saddle)", "note": "The barrier is under 3 kT from 250 °C in RPBE, and from 400 °C in PBEsol and r²SCAN+rVV10. The motion is then no longer by separate hops, and the rate is only a scale.", "PBEsol": "9.3e9, 2.9e10, 1.1e11, 2.3e11", "r²SCAN+rVV10": "3.4e9, 1.3e10, 6.1e10, 1.4e11", "RPBE": "1.6e10, 4.4e10, 1.5e11, 2.8e11", "fastest_over_slowest": "4.6, 3.4, 2.4, 2"}}, "routes_in_PBEsol": {"barrier for hopping, in the easiest direction": "Routes of this height span the whole plane. On the corrected potential one of them has 2 moves, of 1.6 and 1.6 Å, and advances by (-1.4, 2.4) Å."}, "sites_and_saddles_in_PBEsol": {"lowest site": {"place": "an fcc hollow (above no atom of the second layer)", "nearest_neighbours_A": "3 Pd at 2.38", "height_over_the_clean_slab's_outermost_atom_A": 1.74, "most_displaced_atom_of_the_slab": "Pd, by 0.06 Å", "adatom's_Bader_charge_e": 0.29, "adatom's_Hirshfeld_moment_muB": 1.07, "cell's_moment_muB": 9.64, "change_in_the_work_function_eV": -0.41, "atoms_around_the_adatom_A": "Ni 0.00 0.00 0.00; Pd -1.42 -0.82 -1.73; Pd 1.42 -0.82 -1.73; Pd 0.00 1.64 -1.73; Pd 0.00 -3.16 -1.72; Pd -2.74 1.58 -1.72; Pd 2.74 1.58 -1.72"}, "saddle of the hop": {"energy_over_the_lowest_site_eV": 0.147, "place": "a bridge", "nearest_neighbours_A": "2 Pd at 2.32", "height_over_the_clean_slab's_outermost_atom_A": 1.71, "most_displaced_atom_of_the_slab": "Pd, by 0.15 Å", "adatom's_Bader_charge_e": 0.28, "adatom's_Hirshfeld_moment_muB": 1.07, "cell's_moment_muB": 10.0, "change_in_the_work_function_eV": -0.38, "adatom's_rough_share_of_the_motion_along_the_path": 0.94, "atoms_around_the_adatom_A": "Ni 0.00 0.00 0.00; Pd -0.75 -1.30 -1.77; Pd 0.75 1.30 -1.77; Pd -1.99 1.15 -1.60; Pd 1.99 -1.15 -1.61; Pd -0.68 0.39 -3.93; Pd 3.45 1.19 -1.70; Pd -0.68 3.58 -1.70; Pd -3.44 -1.20 -1.70; Pd 0.69 -3.58 -1.70"}, "other site 1": {"energy_over_the_lowest_site_eV": 0.01, "place": "an hcp hollow (above an atom of the second layer)", "nearest_neighbours_A": "3 Pd at 2.38", "height_over_the_clean_slab's_outermost_atom_A": 1.74, "most_displaced_atom_of_the_slab": "Pd, by 0.06 Å", "adatom's_Bader_charge_e": 0.3, "adatom's_Hirshfeld_moment_muB": 1.14, "cell's_moment_muB": 11.7, "change_in_the_work_function_eV": -0.41, "atoms_around_the_adatom_A": "Ni 0.00 0.00 0.00; Pd 0.00 -1.64 -1.73; Pd 1.42 0.82 -1.73; Pd -1.42 0.82 -1.73; Pd 2.74 -1.58 -1.72; Pd -2.74 -1.58 -1.72; Pd 0.00 3.16 -1.72; Pd 0.00 0.00 -3.96"}}, "in_the_other_searches": {"r²SCAN+rVV10": {"lowest site": {"place": "an hcp hollow (above an atom of the second layer)", "nearest_neighbours_A": "3 Pd at 2.40", "size_of_the_adatom's_moment_muB": 1.4}, "saddle of the easiest hop": {"place": "a bridge", "nearest_neighbours_A": "2 Pd at 2.34, 1 Pd at 2.80", "size_of_the_adatom's_moment_muB": 1.37}}}, "clean_surface": {"work_function_eV": {"PBEsol": 5.4, "r²SCAN+rVV10": 5.29, "RPBE": 5.04}, "top_layer's_d_band_centre_from_the_Fermi_level_eV": {"PBEsol": {"Pd": -1.79}}, "largest_Hirshfeld_moment_of_an_atom_muB": {"PBEsol": 0.0, "r²SCAN+rVV10": 0.5, "RPBE": 0.41}}, "free_atom": {"moment_muB": {"PBEsol": 2.0, "r²SCAN+rVV10": 2.0, "RPBE": 2.0}}, "notes_on_the_results": {"doubts": ["The clean slab is magnetic in r²SCAN+rVV10 (up to 0.50 μB on an atom) and RPBE (up to 0.41 μB on an atom), but not in PBEsol. That magnetism may be an error of the functional, which its values then carry."]}, "run_times": ["r²SCAN+rVV10 relaxation of a bulk metal in the DFT code (1 atoms): 9 s on 8 vCPUs (AMD EPYC).", "r²SCAN+rVV10 relaxation of a clean slab (64 atoms): 696 s on 16 vCPUs (AMD EPYC).", "PBEsol relaxation of a bulk metal in the DFT code (1 atoms): 7 s on 8 vCPUs (AMD EPYC).", "PBEsol relaxation of a clean slab, 2 runs (64 atoms): 76 to 222 s each on 16 vCPUs (AMD EPYC).", "search for sites and paths on the learned potential PET-OMat-S v1.0.0 (65 atoms): 118 s on 8 vCPUs (AMD EPYC).", "PBEsol single points that steer the search in the DFT code, 3 runs (65 atoms): 111 to 281 s each on 16 vCPUs (Intel Xeon, Intel Xeon 6975P-C).", "search for sites and paths on the learned potential PET-OMat-S v1.0.0, corrected to the DFT points so far, 4 runs (65 atoms): 73 to 146 s each on 8 vCPUs (AMD EPYC, Intel Xeon).", "PBEsol points that settle a minimum, and its search for lower states, in the DFT code, 2 runs (65 atoms): 346 to 410 s each on 16 vCPUs (Intel Xeon).", "PBEsol points that settle a saddle, and its search for lower states, in the DFT code (65 atoms): 283 s on 16 vCPUs (AMD EPYC).", "PBEsol single point of a clean slab, with the search for lower states, in the DFT code (64 atoms): 229 s on 16 vCPUs (AMD EPYC).", "PBEsol states of a free atom in the DFT code (1 atoms): 58 s on 8 vCPUs (AMD EPYC).", "PBEsol single points for the adatom's vibrations in the DFT code, 2 runs (65 atoms): 461 to 673 s each on 16 vCPUs (AMD EPYC 9755, Intel Xeon).", "r²SCAN+rVV10 single point of a clean slab, with the search for lower states, in the DFT code (64 atoms): 291 s on 16 vCPUs (AMD EPYC).", "r²SCAN+rVV10 states of a free atom in the DFT code (1 atoms): 150 s on 8 vCPUs (AMD EPYC).", "r²SCAN+rVV10 points that settle a minimum, and its search for lower states, in the DFT code, 2 runs (65 atoms): 577 to 820 s each on 16 vCPUs (AMD EPYC, Intel Xeon).", "r²SCAN+rVV10 points that settle a saddle, and its search for lower states, in the DFT code (65 atoms): 1,350 s on 16 vCPUs (AMD EPYC).", "r²SCAN+rVV10 single points that steer the search in the DFT code (65 atoms): 722 s on 16 vCPUs (AMD EPYC).", "RPBE relaxation of a bulk metal in the DFT code (1 atoms): 12 s on 8 vCPUs (AMD EPYC).", "RPBE relaxation of a clean slab, 2 runs (64 atoms): 30 to 203 s each on 16 vCPUs (AMD EPYC).", "RPBE single point of a clean slab, with the search for lower states, in the DFT code (64 atoms): 193 s on 16 vCPUs (AMD EPYC).", "RPBE states of a free atom in the DFT code (1 atoms): 18 s on 8 vCPUs (AMD EPYC).", "RPBE points that settle a minimum, and its search for lower states, in the DFT code, 2 runs (65 atoms): 461 to 638 s each on 16 vCPUs (AMD EPYC, Intel Xeon).", "RPBE points that settle a saddle, and its search for lower states, in the DFT code (65 atoms): 1,186 s on 16 vCPUs (Intel Xeon)."]}